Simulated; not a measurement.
{"formula": "MgTaRu2", "space_group": "P4/mmm", "property": "Mössbauer parameters", "of": {"nucleus": "99Ru"}, "method": {"name": "r²SCAN", "program": "dft", "known_error": "In our tests its isomer shifts missed 11 measured ones by 0.06 mm/s on average, of a range of 1.9."}, "notes": ["The parameters are for atoms at rest. Velocities are for the γ ray of 89.4 keV. The coupling is eQVzz, for the excited level's tabulated quadrupole moment Q of +231 mb (Stone, IAEA, INDC(NDS)-0833, 2021).", "The isomer shift is against Ru metal, from the density at the nucleus by a straight line that is fitted to the measured shifts of 11 sites. Four of those are complex ions, which we calculated in salts of our own choice. We haven't compared this nucleus's calculated couplings with measured ones.", "Spin–orbit coupling is left out, which can move the gradients at and beside Ta. In our tests it moved some heavy elements' by next to nothing, and Bi's in Bi₂Se₃ by over half."], "values": {"sites": {"Ru": {"isomer_shift_mm_per_s": -0.19, "quadrupole_coupling_mm_per_s": -0.23, "Vzz_1e21_V_per_m2": -2.94, "asymmetry": 0, "Vzz_axis": "along c"}}}, "structure": {"cell": {"a": 3.129, "c": 6.252}, "sites": [["Mg", "1a", 0, 0, 0], ["Ta", "1b", 0, 0, 0.5], ["Ru", "2h", 0.5, 0.5, 0.26]], "relaxed_in": "r²SCAN", "starting_structure": "a calculated one from the Open Quantum Materials Database"}, "ground_state": {"method": "r²SCAN", "program": "dft", "energy_above_hull_meV_per_atom": 0, "magnetic_order": "none"}, "notes_on_the_results": {"notes": ["By Löwdin's projections, Ru's d orbitals hold 7.63 electrons, and dxy + dx²−y² − (dxz + dyz)/2 − dz² is −0.05, with z along the axis of Vzz. These counts move charge from anions to cations, so they compare only between sites with like neighbours, and to about 0.03 electron. A positive imbalance makes Vzz more positive, but uneven p orbitals, which aren't counted, often outweigh it."]}, "run_times": {"this_property": ["r²SCAN single point with electric field gradients (4 atoms, 16,250 k-points): 13 s on 16 vCPUs (AMD EPYC).", "r²SCAN single point with electric field gradients (4 atoms, 6,084 k-points): 25 s on 4 vCPUs (Intel Xeon).", "r²SCAN single point (4 atoms, 3,388 k-points): 20 s on 4 vCPUs (AMD EPYC).", "Together these used 6.5 vCPU-minutes."]}}